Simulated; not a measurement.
{"formula": "RhPt3Al", "space_group": "Cmcm", "property": "relaxed structure and formation energy", "method": {"name": "r²SCAN", "program": "our DFT code", "known_error": "On alloys and other crystals with few anions or none in our tests, it missed measured formation enthalpies by 0.05 eV per atom and volumes by 1.5% on average. Its competing phases and elements may have used any of our builds. Put on one zero, their energies agreed within 0.13 meV per atom in nine of ten, but about one magnetic run in fifty ended in another state."}, "notes": ["A learned potential took the relaxation's first steps, and DFT finished it. No distortion of lower symmetry was looked for, except any that an order of spins or orbitals brings, so the crystal may be unstable against one.", "The values with spin–orbit coupling rest on a further run, with no atom moved. All the others leave it out. In our tests on six compounds, our DFT code and VASP differed by 0.01 eV per atom on average in the coupling's effect on the formation energy.", "The hull is built from a list of measured and predicted phases of these elements, in the same method. Most of those were relaxed by a learned potential and then loosely by DFT, which in a few left the potential's cell as it was.", "In our tests the cohesive energies of 22 transition metals missed by 0.4 eV per atom on average, and a compound carries its elements' errors in proportion.", "The states at the Fermi level are averaged over about 0.1 eV.", "A label such as Pt1 counts that element's sites, in the structure's order.", "The formation energy is relative to fcc Rh, fcc Pt and fcc Al.", "Our list of phases has no other structure of this formula, so none was compared."], "values": {"formation_energy_eV_per_atom": -0.528, "energy_above_hull_meV_per_atom": 61, "cohesive_energy_eV_per_atom": 5.74, "band_gap_eV": 0.0, "states_at_fermi_level_per_eV_per_atom": 0.8, "unenhanced_sommerfeld_coefficient_mJ_per_K2_per_mol_of_atoms": 1.87, "density_g_per_cm3": 16.28, "volume_Å3_per_atom": 14.59, "magnetic_order": "none", "formation_energy_with_spin_orbit_eV_per_atom": -0.513, "band_gap_with_spin_orbit_eV": 0.0, "states_at_fermi_level_with_spin_orbit_per_eV_per_atom": 0.75, "dimensions_of_bonding": 3, "is_polar": false, "nearest_neighbours_Å": {"Pt–Al": 2.62, "Rh–Pt": 2.69}, "neighbours": {"Rh": "8 Pt at 2.69 to 2.74 Å and 4 Al at 2.75 Å [cuboctahedron]", "Pt1": "2 Al at 2.62 Å, 2 Rh at 2.70 Å and 8 Pt (4 at 2.75, 2 at 2.86 and 2 at 2.90 Å) [cuboctahedron]", "Pt2": "4 Rh (2 at 2.69 and 2 at 2.74 Å), 4 Al (2 at 2.72 and 2 at 2.82 Å) and 4 Pt at 2.75 Å [cuboctahedron]", "Pt3": "2 Al at 2.70 Å, 2 Rh at 2.73 Å and 8 Pt (4 at 2.75, 2 at 2.78 and 2 at 2.86 Å) [cuboctahedron]", "Al": "8 Pt at 2.62 to 2.82 Å and 4 Rh at 2.75 Å [cuboctahedron]"}, "shortest_distances_of_other_pairs_Å": {"Rh–Rh": 3.85, "Al–Al": 3.85}, "lowest_mixture_of_other_formulas": [{"formula": "Pt3Al", "space_group": "P4/mbm", "share_of_atoms": 0.8, "formation_energy_eV_per_atom": -0.736, "structure_is_from": "the Materials Project"}, {"formula": "Rh", "share_of_atoms": 0.2}], "energy_above_that_mixture_meV_per_atom": 61}, "structure": {"cell": {"a": 3.916, "b": 19.368, "c": 3.847}, "sites": [["Rh", "4c", 0, 0.1519, 0.25], ["Pt", "4c", 0, 0.5562, 0.25], ["Pt", "4c", 0, 0.7472, 0.25], ["Pt", "4c", 0, 0.9482, 0.25], ["Al", "4c", 0, 0.3523, 0.25]], "relaxed_in": "r²SCAN", "before_relaxation": {"source": "a calculated one from the Alexandria database", "space_group": "Cmcm", "cell": {"a": 3.945, "b": 19.533, "c": 3.883}, "sites": [["Rh", "4c", 0, 0.1519, 0.25], ["Pt", "4c", 0, 0.5559, 0.25], ["Pt", "4c", 0, 0.7475, 0.25], ["Pt", "4c", 0, 0.9485, 0.25], ["Al", "4c", 0, 0.3526, 0.25]]}}, "notes_on_the_results": {"notes": ["No lower state came from starting with parallel or opposed spins."]}, "run_times": {"relaxation_and_ground_state": ["The learned potential PET-MAD, first guess at the structure, which DFT may not use (10 atoms): 13 s on 4 vCPUs (AMD EPYC).", "Our DFT code, r²SCAN single point, 16 runs (10 atoms): from 12 s (240 k-points, light settings) to 38 s (60 k-points, spin-polarised) on 4 vCPUs, summing to 7.0 min.", "Our DFT code, r²SCAN single point, 4 runs (20 atoms, 120 k-points, spin-polarised, light settings): 20 to 35 s each on 16 vCPUs (AMD EPYC), summing to 1.8 min.", "Our DFT code, r²SCAN relaxation (10 atoms, 240 k-points, 5 steps): 11 s on 16 vCPUs (AMD EPYC).", "Our DFT code, r²SCAN single point with band energies (10 atoms, 280 k-points, bands at 270 k-points): 15 s on 16 vCPUs (AMD EPYC).", "Our DFT code, r²SCAN single point with density of states (10 atoms, 160 k-points, 1,280-point k-mesh for the density of states): 14 s on 16 vCPUs (AMD EPYC).", "Our DFT code, r²SCAN+SOC single point with density of states (10 atoms, 160 k-points, 1,280-point k-mesh for the density of states): 40 s on 16 vCPUs (AMD EPYC).", "Together these used 80 vCPU-minutes."]}}